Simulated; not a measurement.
{"formula": "Zr2NiPdCu2Ga2", "space_group": "P-4m2", "property": "optical response and colour of a metal", "method": {"name": "r²SCAN", "program": "dft", "known_error": "In our tests on 21 metals, its reflectance near 633 nm missed the measured one by 4 percentage points in the median, but by 19 to 28 in copper, TiN and AuAl₂, and in an earlier test by 38 in VN."}, "notes": ["The spectrum is that of independent particles, without local fields or spin–orbit coupling. The free electrons' damping isn't calculated, but taken as 0.1 eV. The transitions between bands are smeared by 0.1 eV, and their lifetimes, which would smooth peaks and dips, are left out.", "A reflectance is a flat surface's at normal incidence, and the colour is that of its mirror reflection in daylight. They and ε are means over polarisations. The film is free-standing and has that mean ε, and the sunlight is AM1.5G. The sphere is far smaller than the wavelength, and a value for a range is a mean over photon energy. The dip is the lowest clear local minimum from 390 to 750 nm, and its place is only rough.", "r²SCAN puts the filled d bands of Cu too high, so any transitions from them begin too low, in a true metal by some tenths of an eV.", "The lowest plasmon is taken as the first energy at which ε₁ rises through zero with an ε₂ under 2, or under 5 if that zero is sharp. The strongest peak of energy loss can lie far higher. Over 8 eV ε₁ often grazes zero, so the plasmon can be many eV wide, and another zero could have counted. Its energy hasn't been tested against measurement."], "values": {"unscreened_plasma_energy_of_free_electrons_eV": 3.48, "least_unscreened_plasma_energy_over_polarisations_eV": 3.38, "polarisation_of_plasmon_and_onset": "none, as they are those of the mean ε", "lowest_plasmon_eV": 14.84, "interband_onset_eV": null, "reflectance_percent": {"450 nm": 45, "550 nm": 42, "633 nm": 46, "650 nm": 47}, "permittivity_at_633_nm": {"ε1": 3.9, "ε2": 16}, "dip_in_reflectance": {"wavelength_nm": 550, "reflectance_percent": 42}, "interband_ε2": {"0.5 eV": 13, "0.75 eV": 34, "1 eV": 35, "1.25 eV": 28, "1.5 eV": 22, "2 eV": 16, "3 eV": 14, "5 eV": 12}, "colour_CIELAB": {"L*": 72, "a*": 3, "b*": -1, "C*": 3}, "sunlight_absorbed_by_an_opaque_piece_percent": 49, "daylight_through_a_10_nm_film_percent": 30, "width_of_hyperbolic_range_eV": 0.0, "absorption_of_a_small_sphere_in_water_um2_per_um3": {"400 to 700 nm": 13, "700 to 1350 nm": 5.4}, "mean_interband_ε2_from_800_to_2500_nm": 29}, "structure": {"cell": {"a": 4.361, "c": 6.307}, "sites": [["Zr", "2g", 0, 0.5, 0.2378], ["Ni", "1a", 0, 0, 0], ["Pd", "1c", 0.5, 0.5, 0.5], ["Cu", "1b", 0.5, 0.5, 0], ["Cu", "1d", 0, 0, 0.5], ["Ga", "2g", 0, 0.5, 0.7585]], "relaxed_in": "r²SCAN", "starting_structure": "a calculated one from the Open Quantum Materials Database"}, "ground_state": {"method": "r²SCAN", "program": "dft", "energy_above_hull_meV_per_atom": 70, "magnetic_order": "none"}, "notes_on_the_results": {"notes": ["The free electrons' plasma energy is 3.48 eV (3.5 across c and 3.4 along c). The mean ε₁ first rises through zero at 0.50 eV, but with an ε₂ of 22 that is too damped to count as a plasmon. The lowest zero that is sharp, or has little loss, is the plasmon at 14.84 eV.", "Up to 8 eV, the mean ε₂ of the transitions between bands has a local peak of 37 at 0.9 eV. It is already over 1 at 0.3 eV, the lowest energy that is looked at, so no onset is given. A clear window, in which it stays under 1 just above the plasmon, is looked for only where the plasmon lies under 5 eV.", "At 633 nm, depending on the polarisation, it reflects 46% across c and 48% along c, a contrast of 2 points.", "The absorption of a small sphere of it in water has no strong, clear peak between 0.5 and 5 eV, but rises to 43 μm² per μm³ by 5 eV. The sphere's plasmon needs ε₁ near −3.5 and a small ε₂.", "From 4.35 eV to 4.44 eV, ε₁ is negative for one polarisation and positive for another. But to count as hyperbolic it has to be larger in size than ε₂ in both, and no such range is 0.05 eV wide. Within that stretch it comes nearest at 4.40 eV, where ε is 0.68 + 16i across c and −0.77 + 16i along c."]}, "run_times": {"this_property": ["r²SCAN single point with independent-particle optics (8 atoms, 490 k-points, 245-point k-mesh for the optics, 121 bands, k·p interpolation between the k-points): 68 s on 4 vCPUs (AMD EPYC)."]}}